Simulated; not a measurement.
{"formula": "RbAgReBr6", "space_group": "P-31c", "property": "orbital make-up of the electronic states", "method": {"name": "r²SCAN+rVV10, with Löwdin's projections of the states", "program": "our DFT code", "known_error": "In our tests on 61 crystals, our DFT code and VASP agreed within 0.05 eV on a centre and 1 point on a share nine times in ten, but another choice of orbitals often changes a share by 10 to 60% of itself, and typically moves a centre by 0.1 eV, or by 0.3 for an early metal's d and 0.7 for a metal's p."}, "notes": ["Our DFT code projects the states on free atoms' orbitals, made orthogonal by Löwdin's method, and our own script averages over energy, so counts and shares are approximate.", "A shell's centre is the mean energy of the middle 80% of its filled states, over all its element's atoms, and its marks are the means around their 10% and 90% points. Its count includes its share of the bonds, so a formally empty shell has one too.", "Energies are from the valence-band top, and states are counted down to −12 eV, or −17 for Rb 4p and Br 4p. A shell may have gaps between its marks, so its centre is a mean and needn't be a level. Weight in a distant band can pull a mark far out, and the centre too.", "The shares of the highest filled and the lowest empty state are means over any states that are degenerate with them. Those within 0.3 eV can differ, since a flatter band nearby can outweigh that state.", "The rest of the states lies in shells that aren't named, such as most elements' outer s, or in no orbital, as between the atoms. Most metals' empty p shells aren't projected on, so their neighbours' counts and shares take in part of that weight.", "These states are calculated without spin–orbit coupling, which would split Br 4p, Rb 4p and Re 5d.", "The remaining notes are on the crystal's structure and ground state.", "Without a U, the gap in r²SCAN+rVV10 of a compound with moments on an open d shell can be several times too narrow.", "With spin–orbit coupling a gap in r²SCAN+rVV10 is usually too narrow, so it needn't be nearer the real one than the gap without.", "The magnetic orders were compared without spin–orbit coupling, which is strong on Re, and can change which is lowest.", "r²SCAN+rVV10 can choose the wrong magnetic order, or give one to a crystal that really has none."], "caution": "The crystal's structure or ground state is in some doubt; see the notes after the results.", "values": {"filled_shells": {"Rb 4p": {"electrons_per_atom": 6.0, "centre_eV": -10.09, "lower_mark_eV": -10.1, "upper_mark_eV": -10.0}, "Ag 4d": {"electrons_per_atom": 9.9, "centre_eV": -1.94, "lower_mark_eV": -3.3, "upper_mark_eV": -0.4}, "Re 5d": {"electrons_per_atom": 5.1, "centre_eV": -2.96, "lower_mark_eV": -4.4, "upper_mark_eV": -0.3}, "Br 4p": {"electrons_per_atom": 5.4, "centre_eV": -2.45, "lower_mark_eV": -4.3, "upper_mark_eV": -0.6}}, "shares_within_0.3_eV_of_the_valence_band_top_percent": {"Br 4p": 57, "Ag 4d": 31, "Re 5d": 11, "the rest": 2}, "shares_within_0.3_eV_of_the_conduction_band_bottom_percent": {"Re 5d": 75, "Br 4p": 19, "the rest": 5}, "shares_of_the_highest_filled_state_percent": {"Br 4p": 54, "Re 5d": 23, "Ag 4d": 21, "the rest": 1}, "shares_of_the_lowest_empty_state_percent": {"Re 5d": 77, "Br 4p": 17, "the rest": 6}}, "structure": {"cell": {"a": 7.08, "c": 14.186}, "sites": [["Rb", "2b", 0, 0, 0], ["Ag", "2c", "1/3", "2/3", 0.25], ["Re", "2d", "2/3", "1/3", 0.25], ["Br", "12i", 0.0354, 0.3873, 0.6465]], "relaxed_in": "r²SCAN+rVV10", "starting_structure": "a calculated one from the Alexandria database"}, "ground_state": {"method": "r²SCAN+rVV10", "program": "our DFT code", "energy_above_hull_meV_per_atom": 76, "magnetic_order": "antiferromagnetic"}, "notes_on_the_results": {"notes": ["The highest energy at which Rb 4p holds most of the states is −10.03 eV, and the next band begins 4.75 eV above that.", "The remaining notes are on the crystal's structure and ground state.", "The ground state's band edges weren't searched for again with spin–orbit coupling, so its gap with that may be too wide."]}, "run_times": {"this_property": ["Our DFT code, r²SCAN+rVV10 single point with density of states (36 atoms, 36 k-points, 160-point k-mesh for the density of states, spin-polarised): 4.6 min on 16 vCPUs (Intel Xeon)."]}}